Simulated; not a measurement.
{"reaction": "GeCl2(OH)2 → GeCl2(OH) + OH", "what": "Loss of OH from dichlorodihydroxygermane as a radical, in the gas", "ligands": {"OH": "hydroxo"}, "about": "Each species is calculated as one uncharged molecule in vacuum, in its lowest form found, whatever its form in a real solid, liquid or vapour. Molecules are chosen to fill series, and some have never been made.", "series": ["Loss of OH from MCl2(OH)2 as a radical, in the gas", "Loss of X from GeCl2X2 as a radical, in the gas", "Loss of OH from Ge(OH)2Z2 as a radical, in the gas", "Loss of OH from Ge(OH)ₙCl₄₋ₙ as a radical, in the gas"], "method": {"program": "The DFT code, in Gaussian basis sets, with all electrons and scalar relativity (X2C).", "structures": "Shapes, conformers and spins were searched with the learned potential OrbMol-v2. The lowest few of each spin were then relaxed in PBE0-D3(BJ), which also gave the harmonic vibrations. That used x2c-TZVPPall on C and H, and the energies' basis on other atoms.", "energies": "Single points on those structures, each with a search for lower electronic states, in x2c-TZVPPall (quadruple zeta from K on) with added diffuse functions, and with no counterpoise correction. Open shells are unrestricted, and so is a singlet where that lowers it. Each species has the spin that is lowest in ωB97M-V, which is the main method. ωB97M(2) is a double hybrid.", "CCSD(T)": "On restricted Hartree–Fock orbitals, in x2c-TZVPPall, plus MP2's change on going to x2c-QZVPPall with added diffuse functions. Hf to Hg instead have cc-pwCVTZ-PP and cc-pwCVQZ-PP, with core potentials. The valence is correlated, with any shells just under it, and the rest is frozen. It isn't extrapolated to a complete basis.", "thermal_terms": "An ideal gas at 1 bar, of rigid rotors with PBE0-D3(BJ)'s unscaled harmonic vibrations. The entropy of modes under about 100 cm⁻¹ is damped by Grimme's formula. Only one conformer counts, so entropies and free energies of floppy molecules are rough. All the methods share these terms, and the spin–orbit shift.", "charges_and_bond_orders": "Intrinsic charges and spin populations come from the DFT code's own form of intrinsic atomic orbitals, and bond orders are Wiberg–Mayer indices in similar orbitals.", "spin_orbit_coupling": "Only degenerate radicals' first-order lowering is counted, from their PBE0 orbitals, or for a free atom from the DFT code's built-in PBE atom."}, "check_against_measurements": "This reaction counts as unchecked, as the check had too few cases like it. On 36 measured main-group bond enthalpies (nearly all to H, halogens or alkyls, and none of them to Ga or In), ωB97M-V is off by a mean of 10 kJ/mol (3.1%), and passes the marks that were set beforehand.", "check_of_the_search": "Of 139 random reactions that were searched again, with 2.5 times the effort and other random starts, 0 of 263 species and 2 of 32 saddles came out over 4 kJ/mol lower. The largest fall in a barrier was 41 kJ/mol (13%). The reaction enthalpies moved by a mean of 0.1 kJ/mol (0.04%). That leaves out 1 whose repeat hadn't ended.", "products_less_reactants": {"enthalpy_at_298_K_kJ_per_mol": {"ωB97M-V": 411.4, "PBE0-D3(BJ)": 400.3, "r²SCAN-D4": 397.5, "ωB97M(2)": 424.3, "CCSD(T)": 425.6}, "agreement": "The 5 values agree on its sign. They span 28 kJ/mol, or 7% of ωB97M-V's.", "its_parts_kJ_per_mol": {"ωB97M-V electronic energy": 423.3, "spin–orbit shift": -0.8, "PBE0-D3(BJ) zero-point energy": -15.5, "heating to 298 K": 4.5}, "PBE0-D3(BJ)_entropy_at_298_K_J_per_mol_K": 162, "ωB97M-V_Gibbs_energy_at_1_bar_kJ_per_mol": {"298 K": 363, "500 K": 330, "700 K": 297}, "D3(BJ)_dispersion's_part_of_PBE0's_value_kJ_per_mol": 4.3}, "the_broken_bond_in_PBE0-D3(BJ)": {"ligand": "OH", "distances_Å": {"Ge–O": 1.737}, "bond_order": 0.83, "relaxed_force_constant_N_per_m": 444, "ligand's_intrinsic_charge_e": -0.38, "ligand's_Bader_charge_e": -0.59, "electronic_energy_to_part_the_unrelaxed_fragments_kJ_per_mol": 421, "their_relaxation_afterwards_kJ_per_mol": {"the rest": -10, "the ligand": 0}}, "ceilings_on_the_rate": {"method": "A rough ceiling, as no path was searched: the equilibrium constant, times the rate at which the two products would rejoin if every collision of hard spheres 5 Å across did so, and at most kT/h. A barrier to rejoining, a change of spin or the need to line up makes the real rate lower, perhaps by powers of ten. It's the forward rate alone, in the high-pressure limit, so a small molecule at a reactor's pressure can be far slower, and a surface far faster. The rates aren't checked against measurements, and an error of 10 kJ/mol changes one 8-fold at 300 °C. The methods share their entropies, whose error can be tenfold too, and isn't in the spread.", "200 °C": {"log10_of_the_rate_per_s": {"ωB97M-V": -26.9, "PBE0-D3(BJ)": -25.7, "r²SCAN-D4": -25.4, "ωB97M(2)": -28.3, "CCSD(T)": -28.5}, "spread_across_methods_in_powers_of_ten": 3.1, "in_ωB97M-V": {"set_by": "the products' parting", "ΔH_kJ_per_mol": 411, "log10_of_the_prefactor_of_exp(−ΔH/RT)_per_s": 18.5}}, "300 °C": {"log10_of_the_rate_per_s": {"ωB97M-V": -19.0, "PBE0-D3(BJ)": -18.0, "r²SCAN-D4": -17.8, "ωB97M(2)": -20.2, "CCSD(T)": -20.3}, "spread_across_methods_in_powers_of_ten": 2.6, "in_ωB97M-V": {"set_by": "the products' parting", "ΔH_kJ_per_mol": 411, "log10_of_the_prefactor_of_exp(−ΔH/RT)_per_s": 18.4}}, "400 °C": {"log10_of_the_rate_per_s": {"ωB97M-V": -13.5, "PBE0-D3(BJ)": -12.6, "r²SCAN-D4": -12.4, "ωB97M(2)": -14.5, "CCSD(T)": -14.6}, "spread_across_methods_in_powers_of_ten": 2.2, "in_ωB97M-V": {"set_by": "the products' parting", "ΔH_kJ_per_mol": 410, "log10_of_the_prefactor_of_exp(−ΔH/RT)_per_s": 18.3}}}, "species": [{"species": "GeCl2(OH)2", "name": "dichlorodihydroxygermane", "formula": "H2Cl2GeO2", "spin": "singlet", "starts_relaxed": {"by the learned potential": 32, "by DFT, until clearly higher": 5}, "in_PBE0-D3(BJ)": {"bonds_to_the_centre": [{"ligand": "Cl", "count": 2, "distances_Å": {"Ge–Cl": 2.129}, "bond_order": 0.86, "relaxed_force_constant_N_per_m": 256, "ligand's_intrinsic_charge_e": -0.31}, {"ligand": "OH", "count": 2, "distances_Å": {"Ge–O": 1.737}, "bond_order": 0.83, "relaxed_force_constant_N_per_m": 444, "ligand's_intrinsic_charge_e": -0.38}], "angles_degrees": {"Cl–Ge–Cl": [108], "Cl–Ge–O": [110, 112], "O–Ge–O": [105]}, "centre's_charge_e": {"intrinsic": 1.39, "Bader": 2.26}, "dipole_moment_D": 0.7, "highest_filled_level_eV": -9.41, "orbital_gap_eV": 7.9, "zero_point_energy_kJ_per_mol": 80.0, "entropy_at_298_K_J_per_mol_K": 370, "strongest_harmonic_infrared_bands_[cm⁻¹,km/mol]": [[164, 135], [440, 125], [769, 120], [968, 139], [3897, 207]], "atoms_Å": "Ge 0.000 0.000 0.000; Cl -0.571 1.880 0.820; Cl 2.093 -0.232 0.313; O -0.921 -1.270 0.747; H -1.154 -1.069 1.656; O -0.354 -0.115 -1.697; H 0.362 0.215 -2.244"}}, {"species": "GeCl2(OH)", "name": "dichloro(hydroxo)germanium", "formula": "HCl2GeO", "spin": "doublet", "⟨S²⟩_in_ωB97M-V": 0.754, "starts_relaxed": {"by the learned potential": 24, "by DFT, until clearly higher": 3}, "in_PBE0-D3(BJ)": {"bonds_to_the_centre": [{"ligand": "Cl", "count": 1, "distances_Å": {"Ge–Cl": 2.167}, "bond_order": 0.92, "relaxed_force_constant_N_per_m": 215, "ligand's_intrinsic_charge_e": -0.3}, {"ligand": "Cl", "count": 1, "distances_Å": {"Ge–Cl": 2.147}, "bond_order": 0.96, "relaxed_force_constant_N_per_m": 228, "ligand's_intrinsic_charge_e": -0.27}, {"ligand": "OH", "count": 1, "distances_Å": {"Ge–O": 1.766}, "bond_order": 0.89, "relaxed_force_constant_N_per_m": 375, "ligand's_intrinsic_charge_e": -0.37}], "angles_degrees": {"Cl–Ge–Cl": [111], "Cl–Ge–O": [105, 108]}, "centre's_charge_e": {"intrinsic": 0.94, "Bader": 1.6}, "centre's_intrinsic_spin_population": 0.59, "dipole_moment_D": 1.9, "highest_filled_level_eV": -7.36, "orbital_gap_eV": 3.09, "zero_point_energy_kJ_per_mol": 41.9, "entropy_at_298_K_J_per_mol_K": 348, "strongest_harmonic_infrared_bands_[cm⁻¹,km/mol]": [[263, 75], [415, 95], [694, 96], [905, 90], [3866, 108]], "atoms_Å": "Ge 0.000 0.000 0.000; Cl -1.086 1.803 -0.518; Cl 0.522 0.004 2.083; O 1.540 0.019 -0.863; H 1.454 0.397 -1.744"}}, {"species": "OH", "name": "hydroxyl radical", "formula": "HO", "smiles": "[OH]", "spin": "doublet", "⟨S²⟩_in_ωB97M-V": 0.753}], "run_times": ["search over shapes, conformers and spins, with the learned potential OrbMol-v2, 3 runs (2 to 7 atoms): 14 to 36 s each on 4 vCPUs (AMD EPYC, Intel Xeon).", "PBE0-D3(BJ) relaxations and vibrations, in the DFT code, 3 runs (2 to 7 atoms): 5 to 477 s each on 4 vCPUs (AMD EPYC).", "single points in four functionals, with PBE0's charges and bond orders, in the DFT code, 3 runs (2 to 7 atoms): 8 to 68 s each on 4 vCPUs (AMD EPYC).", "CCSD(T) in a triple-zeta basis, and MP2 in a quadruple-zeta one, in the DFT code, 2 runs (5 to 7 atoms): 53 to 59 s each on 8 vCPUs (AMD EPYC).", "CCSD(T) in a triple-zeta basis, and MP2 in a quadruple-zeta one, in the DFT code (2 atoms): 3 s on 4 vCPUs (AMD EPYC).", "PBE0-D3(BJ) single points of the two unrelaxed fragments, in the DFT code (5 atoms): 5 s on 4 vCPUs (AMD EPYC)."]}